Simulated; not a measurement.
{"material": "C2/m Pt₃Si(10-1) on Im-3m Mo(110)", "family": "joints between two conductors", "design": {"substrate": "Mo", "film": "Pt3Si", "fit": 1}, "method": "One abrupt interface between two stoichiometric slabs in vacuum, at 0 K, with the film strained to the substrate. Indices are on the axes of each space group's standard setting. Each crystal was relaxed beforehand in r²SCAN+rVV10 in VASP. The learned potential PET-MAD ranked its faces and endings, and with D3 chose the arrangement, and but for magnetic metals and some other magnets set the film's thinning and inner displacements and each slab's far face, which DFT holds as they are. r²SCAN+rVV10 in our DFT code (PAW, 480 eV, dipole correction) relaxed up to 6 Å on each side of the interface, and the same atoms of each slab alone, for up to three pairs of endings. The values are those of the pair with the highest work of separation less the cost of its two cuts, which is the potential's less what the bare slabs gain in DFT.", "check_against_measurements": {"summary": "The works were compared with published values for 30 pairs. The 6 pairs of solid elements, whose values rest on estimated surface energies, were 0.27 J/m² off (root mean square), but the 24 of a metal on a carbide, nitride or boride, mostly measured as liquid drops and then raised by 28% (the median by which the solid metals' calculated surface energies exceed their liquids' measured surface tensions), were 1.3 J/m² too high on average, and their differences hardly beat predicting none (1.15 against 1.26 J/m²). The work functions of 41 faces, nearly all of elements, were 0.31 eV off, and 0.11 eV too low on average. Works between other compounds, and the distance, are unchecked. About a fifth of the library was added after this comparison: most of its magnets, ordered alloys and semimetals, every crystal of over 24 atoms, and those with Pr, Nd or a noble gas.", "properties": {"work of separation": {"bar": "missed, with an error in a change of 1.18 J/m², against a bar of 0.45 and 1.44 for predicting no change", "least_change_taken_as_resolved": "1.45 J/m²"}, "contact potential": {"bar": "missed, with an error in a change of 0.41 eV, against a bar of 0.30 and 0.82 for predicting no change", "least_change_taken_as_resolved": "0.45 eV"}}}, "warnings": ["Nothing tests how far the two crystals would react in time, or whether this interface could be grown. Other faces, endings or oxygen contents can give very different values."], "substrate": {"formula": "Mo", "space_group": "Im-3m", "lattice_lengths_A": [3.149, 3.149, 3.149], "face": "(110)", "cells_in_the_ending": 1, "outer_planes_before_relaxing": "Mo, Mo at 2.2 Å", "bare_work_function_eV": 4.68}, "film": {"formula": "Pt3Si", "space_group": "C2/m", "lattice_lengths_A": [7.682, 7.844, 5.382], "face": "(10-1)", "cells_in_the_ending": 1, "outer_planes_before_relaxing": "Si, Pt at 0.3 Å, Pt₄ at 1.1 Å, Pt at 1.9 Å", "on_the_relaxed_bare_face": "each element's outermost atom lies at a depth of 0.0 Å for Si and 0.5 Å for Pt", "note": "The lattice lengths are the unstrained crystal's, and the bare levels the strained film's.", "bare_work_function_eV": 5.14}, "fit": "1 cell of Pt₃Si(10-1) on 6 of Mo(110), with [101] along [1-1-1], in 42.1 Å² and 76 atoms; the film is strained by −1.7% and −2.9% in the plane and +2.4% along its normal", "values": {"work_of_separation_J_per_m2": 4.02, "shortest_distance_across_A": 2.38, "contact_potential_eV": 0.46}, "standard_errors": {}, "definitions": {"work_of_separation_J_per_m2": "The energy to part the interface into two relaxed slabs, with the film still strained.", "shortest_distance_across_A": "The shortest distance between an atom of the substrate and one of the film.", "contact_potential_eV": "The film's work function less the substrate's, on the bare faces that join."}, "search": ["the learned potential PET-MAD, with D3's dispersion, relaxed 32 placings, and has a work of separation of 4.36 J/m² for this one", "Pt₃Si ends, before relaxing and in one cell of its face, in Si, Pt at 0.3 Å, Pt₄ at 1.1 Å, Pt at 1.9 Å"], "other_endings": [], "bonding": "shortest distance across 2.38 Å (Si–Mo, the film's atom first); contacts within 1.17 times their covalent radii and 0.7 Å of both atoms' shortest: Si–Mo 7.1 per nm² at 2.38–2.76 Å, Pt–Mo 30.9 per nm² at 2.58–3.29 Å", "structure": {"cell_A": [[-5.454, 0.0, 0.0], [0.0, -7.713, 0.0], [0.0, 0.0, 40.32]], "symbols": "Mo Mo Mo Mo Mo Mo Mo Mo Mo Mo Mo Mo Mo Mo Mo Mo Mo Mo Mo Mo Mo Mo Mo Mo Mo Mo Mo Mo Mo Mo Mo Mo Mo Mo Mo Mo Si Pt Pt Pt Pt Pt Pt Si Si Pt Pt Pt Pt Pt Pt Si Si Pt Pt Pt Pt Pt Pt Si Si Pt Pt Pt Pt Pt Pt Si Si Pt Pt Pt Pt Pt Pt Si", "substrate_atoms": 36, "positions_from_the_learned_potential_A": [[-2.73, -3.85, 7.33], [-3.64, -5.14, 9.45], [-2.73, -3.86, 11.67], [-3.64, -5.14, 13.9], [-2.72, -3.86, 16.18], [-3.74, -5.21, 18.37], [-3.64, -1.28, 7.33], [-4.54, -2.57, 9.45], [-3.64, -1.29, 11.67], [-4.54, -2.58, 13.9], [-3.59, -1.32, 16.09], [-4.6, -2.57, 18.21], [-0.0, -3.85, 7.33], [-0.91, -5.14, 9.45], [0.0, -3.86, 11.67], [-0.92, -5.14, 13.9], [-0.03, -3.86, 16.14], [-0.92, -5.14, 18.39], [-0.91, -1.28, 7.33], [-1.82, -2.57, 9.45], [-0.91, -1.29, 11.67], [-1.82, -2.59, 13.87], [-0.94, -1.29, 16.06], [-1.73, -2.49, 18.37], [-1.82, -6.42, 7.33], [-2.73, -0.0, 9.45], [-1.82, -6.43, 11.67], [-2.73, -7.71, 13.88], [-1.83, -6.41, 16.15], [-2.7, -7.69, 18.35], [-4.55, -6.42, 7.33], [-0.0, -0.0, 9.45], [-4.54, -6.43, 11.67], [-0.0, -7.71, 13.89], [-4.53, -6.4, 16.09], [-5.37, -0.08, 18.06], [-3.79, -7.19, 32.99], [-1.01, -3.34, 32.56], [-2.25, -5.74, 31.94], [-2.25, -0.94, 31.94], [-4.99, -1.2, 31.99], [-4.99, -5.47, 31.99], [-3.47, -3.33, 31.12], [-0.74, -7.19, 30.82], [-1.18, -3.34, 30.35], [-3.83, -7.19, 30.01], [-5.05, -1.93, 29.21], [-5.05, -4.74, 29.21], [-2.34, -5.07, 29.15], [-2.34, -1.6, 29.15], [-0.76, -7.19, 28.44], [-3.54, -3.33, 27.98], [-3.85, -7.19, 27.67], [-1.13, -3.33, 27.27], [-2.34, -5.77, 26.45], [-2.34, -0.9, 26.45], [-5.06, -1.21, 26.45], [-5.06, -5.46, 26.45], [-3.54, -3.34, 25.64], [-0.81, -7.19, 25.25], [-1.17, -3.33, 24.92], [-3.91, -7.19, 24.47], [-5.09, -1.89, 23.7], [-5.1, -4.77, 23.76], [-2.37, -5.09, 23.71], [-2.36, -1.57, 23.75], [-0.83, -7.19, 22.87], [-3.57, -3.34, 22.6], [-4.02, -7.31, 22.07], [-1.19, -3.31, 21.93], [-2.51, -5.86, 20.89], [-2.41, -0.97, 20.95], [-5.12, -1.41, 20.67], [-5.14, -5.28, 20.97], [-3.28, -3.43, 20.27], [-0.76, -7.15, 20.18]], "relaxed_positions_A": [[-2.73, -3.85, 7.33], [-3.64, -5.14, 9.45], [-2.73, -3.86, 11.67], [-3.64, -5.14, 13.9], [-2.73, -3.86, 16.16], [-3.73, -5.21, 18.39], [-3.64, -1.28, 7.33], [-4.54, -2.57, 9.45], [-3.64, -1.29, 11.67], [-4.55, -2.58, 13.9], [-3.61, -1.3, 16.09], [-4.58, -2.55, 18.24], [-0.0, -3.85, 7.33], [-0.91, -5.14, 9.45], [0.0, -3.86, 11.67], [-0.92, -5.14, 13.9], [-0.02, -3.87, 16.14], [-0.95, -5.13, 18.39], [-0.91, -1.28, 7.33], [-1.82, -2.57, 9.45], [-0.91, -1.29, 11.67], [-1.82, -2.58, 13.88], [-0.93, -1.29, 16.07], [-1.74, -2.51, 18.35], [-1.82, -6.42, 7.33], [-2.73, -0.0, 9.45], [-1.82, -6.43, 11.67], [-2.73, -7.71, 13.88], [-1.83, -6.41, 16.14], [-2.74, -7.7, 18.36], [-4.55, -6.42, 7.33], [0.0, -0.0, 9.45], [-4.54, -6.43, 11.67], [-0.0, -7.71, 13.89], [-4.54, -6.41, 16.1], [-5.41, -0.07, 18.12], [-3.77, -7.17, 33.05], [-0.99, -3.31, 32.61], [-2.23, -5.71, 31.99], [-2.23, -0.91, 32.0], [-4.97, -1.18, 32.05], [-4.97, -5.44, 32.05], [-3.45, -3.31, 31.18], [-0.72, -7.17, 30.87], [-1.16, -3.31, 30.41], [-3.81, -7.16, 30.06], [-5.03, -1.9, 29.27], [-5.03, -4.72, 29.27], [-2.32, -5.04, 29.2], [-2.32, -1.57, 29.2], [-0.74, -7.17, 28.5], [-3.52, -3.31, 28.03], [-3.83, -7.17, 27.73], [-1.11, -3.31, 27.32], [-2.32, -5.74, 26.51], [-2.32, -0.88, 26.51], [-5.04, -1.18, 26.51], [-5.04, -5.44, 26.51], [-3.52, -3.31, 25.69], [-0.79, -7.17, 25.3], [-1.15, -3.3, 24.96], [-3.9, -7.16, 24.54], [-5.06, -1.86, 23.73], [-5.08, -4.75, 23.78], [-2.35, -5.08, 23.79], [-2.34, -1.53, 23.8], [-0.83, -7.16, 22.91], [-3.54, -3.32, 22.64], [-4.03, -7.33, 22.14], [-1.2, -3.31, 22.02], [-2.54, -5.84, 20.99], [-2.43, -0.96, 20.98], [-5.16, -1.44, 20.7], [-5.18, -5.24, 20.95], [-3.28, -3.42, 20.3], [-0.8, -7.14, 20.25]], "largest_force_eV_per_A": 0.077}, "run_times": ["structure search with the learned potential PET-MAD and D3 (76 atoms): 89 s on 16 vCPUs (Intel Xeon).", "r²SCAN+rVV10 relaxation of a slab in our DFT code, 3 runs (36 to 76 atoms): 18 to 371 s each on 16 vCPUs (AMD EPYC, Intel Xeon).", "r²SCAN+rVV10 single point of a slab in our DFT code, 3 runs (36 to 76 atoms): 16 to 201 s each on 16 vCPUs (AMD EPYC, Intel Xeon)."]}